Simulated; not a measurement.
{"formula": "Hf2Co3Sn2", "space_group": "R3m", "property": "orbital make-up of the electronic states", "method": {"name": "r²SCAN, with Löwdin's projections of the states", "program": "our DFT code", "known_error": "In our tests on 61 crystals, our DFT code and VASP agreed within 0.05 eV on a centre and 1 point on a share nine times in ten, but another choice of orbitals often changes a share by 10 to 60% of itself, and typically moves a centre by 0.1 eV, or by 0.3 for an early metal's d and 0.7 for a metal's p."}, "notes": ["Our DFT code projects the states on free atoms' orbitals, made orthogonal by Löwdin's method, and our own script averages over energy, so counts and shares are approximate.", "A shell's centre is the mean energy of the middle 80% of its filled states, over all its element's atoms, and its marks are the means around their 10% and 90% points. Its count includes its share of the bonds, so a formally empty shell has one too.", "Energies are from the Fermi level, and states are counted down to −12 eV, or −17 for Hf 5d, Sn 5s and Sn 5p. A shell may have gaps between its marks, so its centre is a mean and needn't be a level. Weight in a distant band can pull a mark far out, and the centre too.", "Densities of states are of both spins, and are converged to about 5%, except beside narrow peaks and in dips. Those at the Fermi level are averaged over about 0.1 eV, so beside a steep edge they take in its tail.", "The rest of the states lies in shells that aren't named, such as most elements' outer s, or in no orbital, as between the atoms. Most metals' empty p shells aren't projected on, so their neighbours' counts and shares take in part of that weight.", "These states are calculated without spin–orbit coupling, which would split Hf 5d and Sn 5p.", "The remaining notes are on the crystal's structure and ground state.", "r²SCAN puts the magnetic metals Cr, Fe and Co too low in energy beside many of their compounds, so one that has been made can seem unstable, most of all where that element is among its competing phases.", "r²SCAN can give a metal moments that are too large, or that the real one lacks, and can choose the wrong order."], "caution": "The crystal's structure or ground state is in some doubt; see the notes after the results.", "values": {"filled_shells": {"Hf 5d": {"electrons_per_atom": 3.2, "centre_eV": -2.59, "lower_mark_eV": -6.3, "upper_mark_eV": -0.8}, "Co 3d": {"electrons_per_atom": 7.9, "centre_eV": -1.97, "lower_mark_eV": -3.6, "upper_mark_eV": -0.9}, "Sn 5s": {"electrons_per_atom": 1.3, "centre_eV": -8.48, "lower_mark_eV": -9.8, "upper_mark_eV": -4.8}, "Sn 5p": {"electrons_per_atom": 3.1, "centre_eV": -3.55, "lower_mark_eV": -5.7, "upper_mark_eV": -1.1}}, "states_at_the_fermi_level_per_eV_per_atom": 0.55, "mean_states_per_eV_per_atom_in_ranges_from_the_fermi_level": {"−1.5 to 0 eV": 1.06, "−0.3 to 0 eV": 0.47, "0 to 0.3 eV": 0.47, "0 to 1.5 eV": 0.43}, "shares_at_the_fermi_level_percent": {"Co 3d": 54, "Hf 5d": 25, "Sn 5p": 14, "Sn 5s": 1, "the rest": 7}, "states_at_the_fermi_level_per_eV_per_atom_of_its_element": {"Hf 5d": 0.47, "Co 3d": 0.69, "Sn 5s": 0.012, "Sn 5p": 0.27}}, "structure": {"cell": {"a": 4.348, "c": 21.194}, "sites": [["Hf", "3a", 0, 0, 0], ["Hf", "3a", 0, 0, 0.4928], ["Co", "3a", 0, 0, 0.124], ["Co", "3a", 0, 0, 0.6194], ["Co", "3a", 0, 0, 0.8723], ["Sn", "3a", 0, 0, 0.25], ["Sn", "3a", 0, 0, 0.7444]], "relaxed_in": "r²SCAN", "starting_structure": "a calculated one from the Open Quantum Materials Database"}, "ground_state": {"method": "r²SCAN", "program": "our DFT code", "energy_above_hull_meV_per_atom": 12, "magnetic_order": "antiferromagnetic"}, "notes_on_the_results": {"notes": ["Within 1.5 eV of the Fermi level the density of states, per eV and atom and averaged over about 0.1 eV, is highest (2.51) at the lower end of that range. Within 1.5 eV of the Fermi level it is lowest (0.035) at +0.40 eV.", "The remaining notes are on the crystal's structure and ground state.", "In its magnetic order, a distortion strains the crystal by up to 0.4% and shifts atoms by up to 0.02 Å, which is averaged out in the structure that is given."]}, "run_times": {"this_property": ["Our DFT code, r²SCAN single point with density of states (14 atoms, 200 k-points, 1,500-point k-mesh for the density of states, spin-polarised): 3.9 min on 16 vCPUs (AMD EPYC)."]}}